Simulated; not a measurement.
{"formula": "KSbBrF3", "space_group": "P-1", "property": "band gap", "method": {"name": "HSE06, without phonons or spin–orbit coupling, but for the values that name the coupling", "program": "dft"}, "notes": ["The change that spin–orbit coupling makes to the gap is from HSE06 made self-consistent with it.", "Coordinates of k are in the reciprocal axes of the conventional cell."], "values": {"band_gap_eV": 4.7, "gap_type": "indirect", "valence_top_at": "zone-boundary point k = (0, 0, 0.5)", "conduction_bottom_at": "zone-boundary point k = (0, 0.5, −0.5)", "least_direct_gap_eV": 4.87, "least_direct_gap_at": "zone-boundary point k = (0, 0.5, −0.5)", "band_gap_with_spin_orbit_eV": 4.61, "least_direct_gap_with_spin_orbit_eV": 4.77}, "structure": {"cell": {"a": 4.372, "b": 7.451, "c": 8.77, "alpha": 109.24, "beta": 100.47, "gamma": 104.58}, "sites": [["K", "2i", 0.0204, 0.1964, 0.3579], ["Sb", "2i", 0.3037, 0.6686, 0.2112], ["Br", "2i", 0.4344, 0.2688, 0.0791], ["F", "2i", 0.2144, 0.2456, 0.6896], ["F", "2i", 0.2961, 0.6219, 0.421], ["F", "2i", 0.3999, 0.9618, 0.3206]], "relaxed_in": "r²SCAN", "starting_structure": "a calculated one from the Open Quantum Materials Database"}, "ground_state": {"method": "r²SCAN", "program": "dft", "energy_above_hull_meV_per_atom": 0, "band_gap_eV": 4.13, "band_gap_with_spin_orbit_eV": 4.04, "magnetic_order": "none"}, "notes_on_the_results": {"on_the_method": {"known_error": "In our tests on ten ionic halides to which it gave 4 to 6 eV, HSE06 was 1.1 to 2.6 eV narrower than the measured band gap."}}, "run_times": {"this_property": ["HSE06 single point with band energies, 2 runs (12 atoms, 24 k-points): 11 s (bands at 2 k-points) and 12 s (bands at 7 k-points) on 16 vCPUs (AMD EPYC).", "HSE06+SOC single point with band energies (12 atoms, 24 k-points, bands at 2 k-points): 78 s on 16 vCPUs (AMD EPYC).", "Together these used 27 vCPU-minutes."]}}